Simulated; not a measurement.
{"formula": "RbNiRhS3", "space_group": "P2_1/m", "property": "Bader charges", "method": {"name": "r²SCAN, with Bader's analysis of the density", "program": "our DFT code", "known_error": "In our tests on over 100 crystals, our DFT code's and VASP's mean charges of an element differed by 0.01 e in the median, and by about 0.3 e at most, in perchlorates, where our DFT code's match a calculation with all the electrons."}, "notes": ["Sites are numbered by element in the order of the structure's list, and are given only where an element's atoms differ by 0.05 e or more.", "A Bader charge is not an oxidation state: in a salt it's usually smaller, and in an alloy it also counts how the atoms share the space.", "Our own script averages the atoms' charges, and gives any maximum of the density on a bond between two like atoms of a non-metal or metalloid to those atoms.", "The remaining notes are on the crystal's structure and ground state.", "r²SCAN's large moments can open a gap in a chalcogenide or pnictide of Fe, Co or Ni that is really a metal, as FeSe is, though a real gap may also be over twice as wide.", "r²SCAN can choose the wrong magnetic order, or give one to a crystal that really has none."], "values": {"mean_charges_e": {"Rb": 0.82, "Ni": 0.66, "Rh": 0.6, "S": -0.69}, "charges_of_unlike_sites_e": {"S1": -0.76, "S2": -0.53, "S3": -0.79}, "mean_basin_volumes_Å3": {"Rb": 26.9, "Ni": 11.1, "Rh": 14.1, "S": 24.5}}, "structure": {"cell": {"a": 8.309, "b": 3.646, "c": 9.308, "beta": 115.91}, "sites": [["Rb", "2e", 0.2395, 0.25, 0.2602], ["Ni", "2e", 0.09, 0.25, 0.6158], ["Rh", "2e", 0.6777, 0.25, 0.1525], ["S", "2e", 0.1325, 0.25, 0.8642], ["S", "2e", 0.5184, 0.25, 0.8698], ["S", "2e", 0.7922, 0.25, 0.4461]], "relaxed_in": "r²SCAN", "starting_structure": "a calculated one from the Alexandria database"}, "ground_state": {"method": "r²SCAN", "program": "our DFT code", "energy_above_hull_meV_per_atom": 50, "magnetic_order": "antiferromagnetic"}, "run_times": {"this_property": ["Our DFT code, r²SCAN single point with Bader charges (12 atoms, 168 k-points, spin-polarised): 1.8 min on 16 vCPUs (Intel Xeon)."]}}